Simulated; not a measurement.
{"formula": "SnGe2O6", "space_group": "C2/c", "property": "surface energy and band edges", "of": {"face": "(1 1 0)", "termination": "O, with O at 0.23 Å and Sn at 0.39 Å beneath it as cut"}, "method": {"name": "r²SCAN on a slab, with HSE06 for the band edges that are marked so", "program": "dft", "known_error": "In our tests on ten faces, ionisation energies were on average 0.4 eV off in HSE06 and 0.8 in r²SCAN, and up to 1.1 and 1.7 too low (MgO), and seven faces' affinities 0.3 and 0.4 eV off on average, and up to 0.9 and 1.2; the surface energy is untested."}, "notes": ["The band edges are the crystal's own, and leave out the face's states in the gap.", "The cut breaks 10.9 Sn–O (2.10 to 2.13 Å) bonds per nm², for the two new faces together.", "The slab is bare and stoichiometric. A learned potential (PET-OMat) chose its cut and starting positions, from which r²SCAN relaxed it, with its middle held. A reconstruction may have been missed.", "The values leave out spin–orbit coupling.", "The remaining notes are on the crystal's structure and ground state.", "The gap in r²SCAN is typically 20 to 30% too narrow, by our tests."], "values": {"surface_energy_J_per_m2": 0.94, "ionisation_energy_eV": 7.96, "electron_affinity_eV": 4.9, "ionisation_energy_hse06_eV": 8.82, "electron_affinity_hse06_eV": 4.6, "gap_at_face_eV": 2.76, "filled_surface_states_above_valence_top_eV": 0.15, "empty_surface_states_below_conduction_bottom_eV": 0.14, "tensile_surface_stress_averaged_over_directions_N_per_m": 2.2, "outer_atoms_move_out_from_slab_middle_A": {"O": 0.17}}, "structure": {"cell": {"a": 9.994, "b": 9.06, "c": 5.605, "beta": 109.53}, "sites": [["Sn", "4e", 0, 0.1014, 0.25], ["Ge", "8f", 0.1979, 0.4127, 0.2429], ["O", "8f", 0.1125, 0.07, 0.6367], ["O", "8f", 0.1306, 0.4908, 0.4617], ["O", "8f", 0.1507, 0.2291, 0.2036]], "relaxed_in": "r²SCAN", "starting_structure": "a calculated one from the Materials Project", "slab": {"atoms": 54, "thickness_A": 19.6, "surface_cell": {"a": 5.6, "b": 6.74, "gamma": 75.7}}}, "ground_state": {"method": "r²SCAN", "program": "dft", "energy_above_hull_meV_per_atom": 78, "magnetic_order": "none"}, "run_times": {"this_property": ["The learned potential PET-OMat, first guess at the structure, which DFT may not use (18 atoms): 9 s on 4 vCPUs (Intel Xeon).", "The learned potential PET-OMat, screening and relaxations of candidate slabs, 4 runs: from 2.0 min (at most 128 atoms, 1 face) to 7.7 min (at most 128 atoms, 13 faces) on 16 vCPUs, summing to 20 min.", "r²SCAN single point, 7 runs (cell with vacuum): from 16 s (54 atoms, 9 k-points) to 1.9 min (90 atoms, 12 k-points) on 16 vCPUs (Intel Xeon), summing to 5.2 min.", "r²SCAN single point, 6 runs: from 9 s (18 atoms, 72 k-points) to 65 s (54 atoms, 12 k-points, cell with vacuum) on 4 vCPUs, summing to 2.8 min.", "r²SCAN relaxation in a fixed cell, 2 runs (cell with vacuum, 7 steps): 56 s (36 atoms, 9 k-points) and 83 s (54 atoms, 6 k-points) on 4 vCPUs (Intel Xeon 6975P-C).", "r²SCAN relaxation in a fixed cell, 4 runs (cell with vacuum): from 25 s (54 atoms, 9 k-points, 7 steps) to 80 s (90 atoms, 9 k-points, 8 steps) on 16 vCPUs (Intel Xeon), summing to 3.3 min.", "r²SCAN single point with band energies, 3 runs (cell with vacuum): from 67 s (54 atoms, 12 k-points, bands at 29 k-points) to 1.8 min (90 atoms, 12 k-points, bands at 18 k-points) on 16 vCPUs (Intel Xeon), summing to 4.5 min.", "r²SCAN single point with band energies, 2 runs (18 atoms, bands at 1 k-point): 12 s (24 k-points) and 13 s (36 k-points) on 4 vCPUs (Intel Xeon).", "HSE06 single point (18 atoms, 24 k-points): 13 s on 16 vCPUs (Intel Xeon).", "HSE06 single point, 3 runs (cell with vacuum): from 31 s (36 atoms, 6 k-points) to 2.4 min (54 atoms, 6 k-points) on 16 vCPUs (Intel Xeon), summing to 3.8 min.", "Together these used 10 vCPU-hours.", "These runs were for 3 cuts of its faces together."]}}